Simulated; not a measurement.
{"formula": "HfO2", "space_group": "P2_1/c", "property": "relaxed structure and ground state", "method": {"name": "PBE", "program": "dft", "in_general": "The crystal is relaxed with density functional theory in a plane-wave PAW code, using PBE, a GGA functional, with spin. DFT starts from a learned potential's guess (PET-MAD or PET-OMat) where that lies near the starting structure, and from the starting structure too where the guess goes far. A few collinear magnetic orders are tried wherever a moment survives, and the relaxation keeps the starting symmetry unless such an order lowers it. All this is at 0 K, for perfectly ordered crystals, without zero-point energy, spin–orbit coupling, a Hubbard U or long-range dispersion forces."}, "values": {"volume_Å3_per_atom": 11.83, "density_g_per_cm3": 9.85, "formation_energy_eV_per_atom": -3.46, "band_gap_eV": 4.04, "least_direct_gap_eV": 4.11, "magnetic_order": "none"}, "structure": {"cell": {"a": 5.161, "b": 5.212, "c": 5.352, "beta": 99.65}, "sites": [["Hf", "4e", 0.2242, 0.0428, 0.2917], ["O", "4e", 0.0508, 0.7428, 0.5233], ["O", "4e", 0.4328, 0.1714, 0.6515]], "relaxed_in": "PBE", "starting_structure": "a measured one from the Crystallography Open Database", "before_relaxation": {"space_group": "P2_1/c", "cell": {"a": 5.118, "b": 5.186, "c": 5.284, "beta": 99.35}, "sites": [["Hf", "4e", 0.2245, 0.0397, 0.292], ["O", "4e", 0.0513, 0.7419, 0.5199], ["O", "4e", 0.4258, 0.1684, 0.6533]]}}, "measured": ["Measured at an unlisted temperature: a = 5.118 Å, b = 5.186 Å, c = 5.284 Å and β = 99.35° (Journal of Solid State Chemistry 179, 512, 2006; COD 1528988). The relaxed volume is 2.6% larger. In the measured cell, the relaxed fractional coordinates put every atom within 0.05 Å of its measured place."], "notes_on_the_results": {"notes": ["Relaxed HfO₂: space group P2_1/c, 12 atoms in the primitive cell, 11.83 Å³ per atom, 9.85 g/cm³", "Neighbours: Hf has 7 O at 2.05 to 2.27 Å. O1 has 4 Hf (1 at 2.16, 1 at 2.17 and 2 at 2.27 Å). O2 has 3 Hf (1 at 2.05, 1 at 2.07 and 1 at 2.15 Å). The shortest Hf–Hf distance is 3.34 Å.", "Formation energy: −3.460 eV per atom, from hcp Hf (space group P6_3/mmc) and O₂ molecules.", "Magnetism: no moments survive from a start with parallel spins.", "Band gap (PBE): 4.04 eV, indirect, from Γ to the zone-boundary point k = (0.5, 0, 0). The least direct gap is 4.11 eV, at a point near k = (0.44, 0, 0.11). Here k is in the reciprocal axes of the conventional cell."]}, "run_times": {"this_calculation": ["PBE single point, 2 runs (12 atoms): 16 s (280 k-points) and 19 s (72 k-points, spin-polarised) on 4 vCPUs (Intel Xeon).", "PBE relaxation (12 atoms, 72 k-points, 7 steps): 50 s on 4 vCPUs (Intel Xeon).", "PBE single point with band energies, 3 runs (12 atoms, 72 k-points): from 7 s (bands at 10 k-points) to 22 s (bands at 134 k-points) on 4 vCPUs (Intel Xeon), summing to 38 s.", "Together these used 8.2 vCPU-minutes."]}}